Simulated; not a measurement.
{"formula": "Gd2W3O12", "space_group": "Pbcn", "property": "infrared spectrum", "method": {"name": "r²SCAN, from the harmonic vibrations at Γ and the Born charges, with those charges from Berry phases, and with the electronic permittivity in HSE06", "program": "dft", "known_error": "In our tests of r²SCAN on 200 measured infrared and Raman lines of 41 crystals, half of the frequencies were within 1.6% and nine in ten within 7%, soft ones worst, but no intensity was compared with a measurement; none of those tests was on a magnet."}, "notes": ["In our tests HSE06's electronic permittivity was 5% below the measured one in MnO, and 7 to 25% below PBEsol+U's in four oxides.", "By symmetry, the optical modes are 25Ag + 26B1g + 25B2g + 26B3g, seen in Raman spectra alone; 25B1u + 24B2u + 25B3u, seen in infrared spectra alone; and 25Au, seen in neither.", "Only a few kinds of bond are examined in naming a mode's motion, so it may also stretch others.", "The magnetic order has less symmetry than the atoms, and the modes are averaged over its domains, so any splitting that it causes is left out.", "The lines are at their harmonic, transverse frequencies. Stability away from Γ wasn't calculated. Intensities are areas, averaged over directions and for a mole of the formula as it's written. A relative one has the largest as 100, and is null where symmetry forbids the line. Brackets give the direction of the field that is absorbed. Only the main shares of the kinetic energy are given.", "The values leave out spin–orbit coupling.", "The remaining notes are on the crystal's structure and ground state.", "In a wide-gap oxide of Ti, V, Nb, Ta, Mo or W, the gap in r²SCAN is typically 0 to 15% below the measured edge of absorption, by our tests.", "r²SCAN can choose the wrong magnetic order, or give one to a crystal that really has none."], "caution": "The crystal's structure or ground state is in some doubt; see the notes after the results.", "structure": {"cell": {"a": 14.229, "b": 10.164, "c": 10.267}, "sites": [["Gd", "8d", 0.1178, 0.2492, 0.0312], ["W", "4c", 0, 0.9749, 0.25], ["W", "8d", 0.1425, 0.3905, 0.3851], ["O", "8d", 0.0343, 0.3191, 0.4329], ["O", "8d", 0.0611, 0.1256, 0.8631], ["O", "8d", 0.0818, 0.0762, 0.1665], ["O", "8d", 0.1384, 0.4371, 0.9127], ["O", "8d", 0.1607, 0.3601, 0.2167], ["O", "8d", 0.2353, 0.32, 0.4775]], "relaxed_in": "r²SCAN", "starting_structure": "a calculated one from the Materials Project"}, "values": {"infrared_active_lines": 74, "strongest_line_cm-1": 826, "its_intensity_km_per_mol": 4083, "total_intensity_km_per_mol": 14624, "highest_polar_longitudinal_frequency_cm-1": 1002, "lines": [{"frequency_cm-1": 27, "symmetry": "B3g", "relative_intensity": null, "raman_active": true, "kinetic_energy": "W 43%, O 30%, Gd 28%", "motion": "shifts WO₄ groups"}, {"frequency_cm-1": 28, "symmetry": "B1g", "relative_intensity": null, "raman_active": true, "kinetic_energy": "W 48%, O 46%", "motion": "shifts WO₄ groups"}, {"frequency_cm-1": 30, "symmetry": "B3u (∥ a)", "relative_intensity": 0, "raman_active": false, "kinetic_energy": "W 47%, Gd 36%, O 17%", "motion": "shifts WO₄ groups"}, {"frequency_cm-1": 31, "symmetry": "Au", "relative_intensity": null, "raman_active": false, "kinetic_energy": "W 46%, Gd 36%, O 19%", "motion": "shifts WO₄ groups"}, {"frequency_cm-1": 35, "symmetry": "Ag", "relative_intensity": null, "raman_active": true, "kinetic_energy": "W 51%, O 40%", "motion": "shifts WO₄ groups"}, {"frequency_cm-1": 36, "symmetry": "Au", "relative_intensity": null, "raman_active": false, "kinetic_energy": "W 45%, Gd 33%, O 22%", "motion": "shifts WO₄ groups"}, {"frequency_cm-1": 36, "symmetry": "B1u (∥ c)", "relative_intensity": 0, "raman_active": false, "kinetic_energy": "W 57%, O 23%, Gd 19%", "motion": "shifts WO₄ groups"}, {"frequency_cm-1": 38, "symmetry": "B1g", "relative_intensity": null, "raman_active": true, "kinetic_energy": "O 69%, W 19%", "motion": "turns WO₄ groups"}, {"frequency_cm-1": 38, "symmetry": "B3g", "relative_intensity": null, "raman_active": true, "kinetic_energy": "O 55%, W 36%"}, {"frequency_cm-1": 39, "symmetry": "B2g", "relative_intensity": null, "raman_active": true, "kinetic_energy": "W 56%, O 38%", "motion": "shifts WO₄ groups"}, {"frequency_cm-1": 45, "symmetry": "B1u (∥ c)", "relative_intensity": 0, "raman_active": false, "kinetic_energy": "W 57%, O 29%", "motion": "shifts WO₄ groups"}, {"frequency_cm-1": 47, "symmetry": "B1g", "relative_intensity": null, "raman_active": true, "kinetic_energy": "O 84%", "motion": "turns WO₄ groups"}, {"frequency_cm-1": 47, "symmetry": "B3g", "relative_intensity": null, "raman_active": true, "kinetic_energy": "O 43%, W 32%, Gd 25%"}, {"frequency_cm-1": 49, "symmetry": "B2g", "relative_intensity": null, "raman_active": true, "kinetic_energy": "O 49%, Gd 37%"}, {"frequency_cm-1": 51, "symmetry": "B1g", "relative_intensity": null, "raman_active": true, "kinetic_energy": "W 53%, O 24%, Gd 24%", "motion": "shifts WO₄ groups"}, {"frequency_cm-1": 52, "symmetry": "B2u (∥ b)", "relative_intensity": 0, "raman_active": false, "kinetic_energy": "W 52%, O 41%", "motion": "shifts WO₄ groups"}, {"frequency_cm-1": 53, "symmetry": "Ag", "relative_intensity": null, "raman_active": true, "kinetic_energy": "Gd 44%, W 30%, O 26%"}, {"frequency_cm-1": 54, "symmetry": "B3g", "relative_intensity": null, "raman_active": true, "kinetic_energy": "O 47%, W 35%, Gd 18%"}, {"frequency_cm-1": 56, "symmetry": "B1u (∥ c)", "relative_intensity": 0, "raman_active": false, "kinetic_energy": "O 52%, W 45%", "motion": "shifts WO₄ groups"}, {"frequency_cm-1": 56, "symmetry": "B3u (∥ a)", "relative_intensity": 0, "raman_active": false, "kinetic_energy": "O 49%, W 48%", "motion": "shifts WO₄ groups"}, {"frequency_cm-1": 56, "symmetry": "Ag", "relative_intensity": null, "raman_active": true, "kinetic_energy": "Gd 39%, W 35%, O 25%"}, {"frequency_cm-1": 61, "symmetry": "B3u (∥ a)", "relative_intensity": 0, "raman_active": false, "kinetic_energy": "W 65%, O 33%", "motion": "shifts WO₄ groups"}, {"frequency_cm-1": 61, "symmetry": "B2g", "relative_intensity": null, "raman_active": true, "kinetic_energy": "O 45%, W 40%"}, {"frequency_cm-1": 62, "symmetry": "Au", "relative_intensity": null, "raman_active": false, "kinetic_energy": "O 47%, W 43%", "motion": "shifts WO₄ groups"}, {"frequency_cm-1": 62, "symmetry": "B1g", "relative_intensity": null, "raman_active": true, "kinetic_energy": "W 53%, Gd 25%, O 23%", "motion": "shifts WO₄ groups"}, {"frequency_cm-1": 64, "symmetry": "B2g", "relative_intensity": null, "raman_active": true, "kinetic_energy": "O 67%, W 32%", "motion": "turns WO₄ groups"}, {"frequency_cm-1": 64, "symmetry": "B2u (∥ b)", "relative_intensity": 0, "raman_active": false, "kinetic_energy": "O 64%, W 33%"}, {"frequency_cm-1": 64, "symmetry": "B3g", "relative_intensity": null, "raman_active": true, "kinetic_energy": "O 47%, W 45%", "motion": "shifts WO₄ groups"}, {"frequency_cm-1": 66, "symmetry": "Ag", "relative_intensity": null, "raman_active": true, "kinetic_energy": "O 57%, W 37%"}, {"frequency_cm-1": 68, "symmetry": "B3g", "relative_intensity": null, "raman_active": true, "kinetic_energy": "W 52%, O 35%", "motion": "shifts WO₄ groups"}, {"frequency_cm-1": 68, "symmetry": "B3u (∥ a)", "relative_intensity": 0, "raman_active": false, "kinetic_energy": "W 50%, O 28%, Gd 21%", "motion": "shifts WO₄ groups"}, {"frequency_cm-1": 71, "symmetry": "Ag", "relative_intensity": null, "raman_active": true, "kinetic_energy": "O 50%, W 49%", "motion": "shifts WO₄ groups"}, {"frequency_cm-1": 73, "symmetry": "Au", "relative_intensity": null, "raman_active": false, "kinetic_energy": "W 52%, O 37%", "motion": "shifts WO₄ groups"}, {"frequency_cm-1": 73, "symmetry": "B2u (∥ b)", "relative_intensity": 0, "raman_active": false, "kinetic_energy": "W 43%, O 39%, Gd 18%"}, {"frequency_cm-1": 75, "symmetry": "B3u (∥ a)", "relative_intensity": 0, "raman_active": false, "kinetic_energy": "O 91%", "motion": "turns WO₄ groups"}, {"frequency_cm-1": 75, "symmetry": "B2g", "relative_intensity": null, "raman_active": true, "kinetic_energy": "O 52%, W 45%", "motion": "shifts WO₄ groups"}, {"frequency_cm-1": 78, "symmetry": "B1g", "relative_intensity": null, "raman_active": true, "kinetic_energy": "O 66%, Gd 18%, W 16%", "motion": "turns WO₄ groups"}, {"frequency_cm-1": 84, "symmetry": "Au", "relative_intensity": null, "raman_active": false, "kinetic_energy": "O 74%", "motion": "turns WO₄ groups"}, {"frequency_cm-1": 84, "symmetry": "Ag", "relative_intensity": null, "raman_active": true, "kinetic_energy": "O 65%, W 20%, Gd 16%", "motion": "turns WO₄ groups"}, {"frequency_cm-1": 94, "symmetry": "B1g", "relative_intensity": null, "raman_active": true, "kinetic_energy": "O 51%, W 41%"}, {"frequency_cm-1": 98, "symmetry": "B1u (∥ c)", "relative_intensity": 0, "raman_active": false, "kinetic_energy": "O 61%, W 33%"}, {"frequency_cm-1": 99, "symmetry": "Au", "relative_intensity": null, "raman_active": false, "kinetic_energy": "O 71%, W 22%", "motion": "turns WO₄ groups"}, {"frequency_cm-1": 99, "symmetry": "B2g", "relative_intensity": null, "raman_active": true, "kinetic_energy": "O 81%", "motion": "turns WO₄ groups"}, {"frequency_cm-1": 100, "symmetry": "B3g", "relative_intensity": null, "raman_active": true, "kinetic_energy": "O 86%", "motion": "turns WO₄ groups"}, {"frequency_cm-1": 103, "symmetry": "B2u (∥ b)", "relative_intensity": 0, "raman_active": false, "kinetic_energy": "O 74%, Gd 18%", "motion": "turns WO₄ groups"}, {"frequency_cm-1": 108, "symmetry": "B3g", "relative_intensity": null, "raman_active": true, "kinetic_energy": "O 56%, W 33%"}, {"frequency_cm-1": 110, "symmetry": "B1u (∥ c)", "relative_intensity": 0, "raman_active": false, "kinetic_energy": "O 58%, W 33%"}, {"frequency_cm-1": 115, "symmetry": "B1g", "relative_intensity": null, "raman_active": true, "kinetic_energy": "W 59%, O 37%", "motion": "shifts WO₄ groups"}, {"frequency_cm-1": 117, "symmetry": "B3g", "relative_intensity": null, "raman_active": true, "kinetic_energy": "O 64%, W 19%, Gd 17%", "motion": "turns WO₄ groups"}, {"frequency_cm-1": 117, "symmetry": "Ag", "relative_intensity": null, "raman_active": true, "kinetic_energy": "O 86%", "motion": "turns WO₄ groups"}, {"frequency_cm-1": 119, "symmetry": "B3u (∥ a)", "relative_intensity": 1, "raman_active": false, "kinetic_energy": "O 71%, Gd 21%", "motion": "turns WO₄ groups"}, {"frequency_cm-1": 123, "symmetry": "B1u (∥ c)", "relative_intensity": 0, "raman_active": false, "kinetic_energy": "O 88%", "motion": "turns WO₄ groups"}, {"frequency_cm-1": 126, "symmetry": "B1u (∥ c)", "relative_intensity": 2, "raman_active": false, "kinetic_energy": "O 73%, Gd 16%", "motion": "turns WO₄ groups"}, {"frequency_cm-1": 126, "symmetry": "B3u (∥ a)", "relative_intensity": 0, "raman_active": false, "kinetic_energy": "O 72%, Gd 17%", "motion": "turns WO₄ groups"}, {"frequency_cm-1": 127, "symmetry": "Au", "relative_intensity": null, "raman_active": false, "kinetic_energy": "O 66%, Gd 24%", "motion": "turns WO₄ groups"}, {"frequency_cm-1": 129, "symmetry": "B2u (∥ b)", "relative_intensity": 0, "raman_active": false, "kinetic_energy": "O 44%, Gd 30%, W 27%"}, {"frequency_cm-1": 129, "symmetry": "B3u (∥ a)", "relative_intensity": 0, "raman_active": false, "kinetic_energy": "O 69%, Gd 15%, W 15%", "motion": "turns WO₄ groups"}, {"frequency_cm-1": 137, "symmetry": "B1g", "relative_intensity": null, "raman_active": true, "kinetic_energy": "Gd 77%, O 18%"}, {"frequency_cm-1": 138, "symmetry": "B1u (∥ c)", "relative_intensity": 0, "raman_active": false, "kinetic_energy": "Gd 65%, O 28%"}, {"frequency_cm-1": 140, "symmetry": "B2g", "relative_intensity": null, "raman_active": true, "kinetic_energy": "Gd 55%, O 26%, W 19%"}, {"frequency_cm-1": 142, "symmetry": "B2u (∥ b)", "relative_intensity": 1, "raman_active": false, "kinetic_energy": "Gd 58%, O 31%"}, {"frequency_cm-1": 148, "symmetry": "B3g", "relative_intensity": null, "raman_active": true, "kinetic_energy": "Gd 70%, O 24%"}, {"frequency_cm-1": 149, "symmetry": "B2u (∥ b)", "relative_intensity": 0, "raman_active": false, "kinetic_energy": "O 50%, Gd 26%, W 24%"}, {"frequency_cm-1": 151, "symmetry": "B2g", "relative_intensity": null, "raman_active": true, "kinetic_energy": "Gd 56%, W 30%"}, {"frequency_cm-1": 151, "symmetry": "B3u (∥ a)", "relative_intensity": 1, "raman_active": false, "kinetic_energy": "Gd 69%, O 25%"}, {"frequency_cm-1": 156, "symmetry": "Ag", "relative_intensity": null, "raman_active": true, "kinetic_energy": "Gd 81%"}, {"frequency_cm-1": 157, "symmetry": "Au", "relative_intensity": null, "raman_active": false, "kinetic_energy": "Gd 63%, O 26%"}, {"frequency_cm-1": 159, "symmetry": "B1u (∥ c)", "relative_intensity": 3, "raman_active": false, "kinetic_energy": "O 42%, W 38%, Gd 20%"}, {"frequency_cm-1": 159, "symmetry": "B1g", "relative_intensity": null, "raman_active": true, "kinetic_energy": "Gd 49%, O 32%, W 19%"}, {"frequency_cm-1": 162, "symmetry": "B3u (∥ a)", "relative_intensity": 0, "raman_active": false, "kinetic_energy": "O 58%, W 33%"}, {"frequency_cm-1": 164, "symmetry": "Ag", "relative_intensity": null, "raman_active": true, "kinetic_energy": "O 64%, W 26%", "motion": "turns WO₄ groups"}, {"frequency_cm-1": 167, "symmetry": "B1u (∥ c)", "relative_intensity": 0, "raman_active": false, "kinetic_energy": "Gd 60%, O 24%, W 16%"}, {"frequency_cm-1": 167, "symmetry": "B2g", "relative_intensity": null, "raman_active": true, "kinetic_energy": "Gd 49%, O 32%, W 18%"}, {"frequency_cm-1": 169, "symmetry": "B2u (∥ b)", "relative_intensity": 1, "raman_active": false, "kinetic_energy": "Gd 43%, O 37%, W 20%"}, {"frequency_cm-1": 170, "symmetry": "B2g", "relative_intensity": null, "raman_active": true, "kinetic_energy": "O 57%, Gd 23%, W 20%"}, {"frequency_cm-1": 171, "symmetry": "B1g", "relative_intensity": null, "raman_active": true, "kinetic_energy": "O 65%, Gd 22%", "motion": "turns WO₄ groups"}, {"frequency_cm-1": 177, "symmetry": "B3g", "relative_intensity": null, "raman_active": true, "kinetic_energy": "O 41%, Gd 36%, W 23%"}, {"frequency_cm-1": 178, "symmetry": "Au", "relative_intensity": null, "raman_active": false, "kinetic_energy": "O 50%, W 28%, Gd 23%"}, {"frequency_cm-1": 180, "symmetry": "Au", "relative_intensity": null, "raman_active": false, "kinetic_energy": "Gd 46%, O 38%, W 16%"}, {"frequency_cm-1": 180, "symmetry": "B3u (∥ a)", "relative_intensity": 8, "raman_active": false, "kinetic_energy": "Gd 44%, O 37%, W 19%"}, {"frequency_cm-1": 181, "symmetry": "B1u (∥ c)", "relative_intensity": 0, "raman_active": false, "kinetic_energy": "O 75%, Gd 16%", "motion": "turns WO₄ groups"}, {"frequency_cm-1": 181, "symmetry": "B1g", "relative_intensity": null, "raman_active": true, "kinetic_energy": "O 67%, W 24%"}, {"frequency_cm-1": 182, "symmetry": "Ag", "relative_intensity": null, "raman_active": true, "kinetic_energy": "Gd 51%, O 33%, W 16%"}, {"frequency_cm-1": 183, "symmetry": "B2u (∥ b)", "relative_intensity": 0, "raman_active": false, "kinetic_energy": "O 53%, Gd 33%"}, {"frequency_cm-1": 185, "symmetry": "B3g", "relative_intensity": null, "raman_active": true, "kinetic_energy": "O 55%, W 24%, Gd 21%"}, {"frequency_cm-1": 193, "symmetry": "B3g", "relative_intensity": null, "raman_active": true, "kinetic_energy": "O 44%, Gd 35%, W 21%"}, {"frequency_cm-1": 195, "symmetry": "Ag", "relative_intensity": null, "raman_active": true, "kinetic_energy": "O 45%, Gd 36%, W 19%"}, {"frequency_cm-1": 195, "symmetry": "Au", "relative_intensity": null, "raman_active": false, "kinetic_energy": "O 53%, Gd 29%, W 17%"}, {"frequency_cm-1": 196, "symmetry": "B2g", "relative_intensity": null, "raman_active": true, "kinetic_energy": "O 43%, Gd 39%, W 18%"}, {"frequency_cm-1": 197, "symmetry": "B1g", "relative_intensity": null, "raman_active": true, "kinetic_energy": "O 49%, Gd 36%, W 15%"}, {"frequency_cm-1": 197, "symmetry": "B2u (∥ b)", "relative_intensity": 5, "raman_active": false, "kinetic_energy": "O 54%, Gd 26%, W 20%"}, {"frequency_cm-1": 201, "symmetry": "B3u (∥ a)", "relative_intensity": 0, "raman_active": false, "kinetic_energy": "O 62%, Gd 25%", "motion": "turns WO₄ groups"}, {"frequency_cm-1": 203, "symmetry": "B1u (∥ c)", "relative_intensity": 5, "raman_active": false, "kinetic_energy": "O 63%, Gd 22%", "motion": "turns WO₄ groups"}, {"frequency_cm-1": 278, "symmetry": "B3u (∥ a)", "relative_intensity": 0, "raman_active": false, "kinetic_energy": "O 86%", "motion": "bends WO₄ groups"}, {"frequency_cm-1": 282, "symmetry": "B1u (∥ c)", "relative_intensity": 2, "raman_active": false, "kinetic_energy": "O 86%", "motion": "bends WO₄ groups"}, {"frequency_cm-1": 282, "symmetry": "Au", "relative_intensity": null, "raman_active": false, "kinetic_energy": "O 89%", "motion": "bends WO₄ groups"}, {"frequency_cm-1": 285, "symmetry": "B1g", "relative_intensity": null, "raman_active": true, "kinetic_energy": "O 84%, W 16%", "motion": "bends WO₄ groups"}, {"frequency_cm-1": 286, "symmetry": "Ag", "relative_intensity": null, "raman_active": true, "kinetic_energy": "O 87%", "motion": "bends WO₄ groups"}, {"frequency_cm-1": 287, "symmetry": "B2u (∥ b)", "relative_intensity": 2, "raman_active": false, "kinetic_energy": "O 93%", "motion": "bends WO₄ groups"}, {"frequency_cm-1": 288, "symmetry": "B3g", "relative_intensity": null, "raman_active": true, "kinetic_energy": "O 89%", "motion": "bends WO₄ groups"}, {"frequency_cm-1": 288, "symmetry": "B1u (∥ c)", "relative_intensity": 0, "raman_active": false, "kinetic_energy": "O 86%", "motion": "bends WO₄ groups"}, {"frequency_cm-1": 289, "symmetry": "B3u (∥ a)", "relative_intensity": 0, "raman_active": false, "kinetic_energy": "O 86%", "motion": "bends WO₄ groups"}, {"frequency_cm-1": 289, "symmetry": "B2g", "relative_intensity": null, "raman_active": true, "kinetic_energy": "O 87%", "motion": "bends WO₄ groups"}, {"frequency_cm-1": 291, "symmetry": "B2u (∥ b)", "relative_intensity": 0, "raman_active": false, "kinetic_energy": "O 87%", "motion": "bends WO₄ groups"}, {"frequency_cm-1": 291, "symmetry": "Ag", "relative_intensity": null, "raman_active": true, "kinetic_energy": "O 90%", "motion": "bends WO₄ groups"}, {"frequency_cm-1": 293, "symmetry": "B3g", "relative_intensity": null, "raman_active": true, "kinetic_energy": "O 85%, W 15%", "motion": "bends WO₄ groups"}, {"frequency_cm-1": 297, "symmetry": "B1g", "relative_intensity": null, "raman_active": true, "kinetic_energy": "O 86%", "motion": "bends WO₄ groups"}, {"frequency_cm-1": 297, "symmetry": "Au", "relative_intensity": null, "raman_active": false, "kinetic_energy": "O 94%", "motion": "bends WO₄ groups"}, {"frequency_cm-1": 297, "symmetry": "B1u (∥ c)", "relative_intensity": 0, "raman_active": false, "kinetic_energy": "O 90%", "motion": "bends WO₄ groups"}, {"frequency_cm-1": 299, "symmetry": "Au", "relative_intensity": null, "raman_active": false, "kinetic_energy": "O 88%", "motion": "bends WO₄ groups"}, {"frequency_cm-1": 301, "symmetry": "B1u (∥ c)", "relative_intensity": 2, "raman_active": false, "kinetic_energy": "O 94%", "motion": "bends WO₄ groups"}, {"frequency_cm-1": 302, "symmetry": "B3u (∥ a)", "relative_intensity": 0, "raman_active": false, "kinetic_energy": "O 89%", "motion": "bends WO₄ groups"}, {"frequency_cm-1": 302, "symmetry": "B3g", "relative_intensity": null, "raman_active": true, "kinetic_energy": "O 86%", "motion": "bends WO₄ groups"}, {"frequency_cm-1": 303, "symmetry": "B2u (∥ b)", "relative_intensity": 0, "raman_active": false, "kinetic_energy": "O 90%", "motion": "bends WO₄ groups"}, {"frequency_cm-1": 305, "symmetry": "B2g", "relative_intensity": null, "raman_active": true, "kinetic_energy": "O 91%", "motion": "bends WO₄ groups"}, {"frequency_cm-1": 307, "symmetry": "Ag", "relative_intensity": null, "raman_active": true, "kinetic_energy": "O 91%", "motion": "bends WO₄ groups"}, {"frequency_cm-1": 307, "symmetry": "B1g", "relative_intensity": null, "raman_active": true, "kinetic_energy": "O 89%", "motion": "bends WO₄ groups"}, {"frequency_cm-1": 308, "symmetry": "B3u (∥ a)", "relative_intensity": 0, "raman_active": false, "kinetic_energy": "O 96%", "motion": "bends WO₄ groups"}, {"frequency_cm-1": 309, "symmetry": "Au", "relative_intensity": null, "raman_active": false, "kinetic_energy": "O 93%", "motion": "bends WO₄ groups"}, {"frequency_cm-1": 311, "symmetry": "B3g", "relative_intensity": null, "raman_active": true, "kinetic_energy": "O 94%", "motion": "bends WO₄ groups"}, {"frequency_cm-1": 312, "symmetry": "B2g", "relative_intensity": null, "raman_active": true, "kinetic_energy": "O 88%", "motion": "bends WO₄ groups"}, {"frequency_cm-1": 314, "symmetry": "B2u (∥ b)", "relative_intensity": 0, "raman_active": false, "kinetic_energy": "O 96%", "motion": "bends WO₄ groups"}, {"frequency_cm-1": 317, "symmetry": "B2u (∥ b)", "relative_intensity": 0, "raman_active": false, "kinetic_energy": "O 91%", "motion": "bends WO₄ groups"}, {"frequency_cm-1": 318, "symmetry": "B2g", "relative_intensity": null, "raman_active": true, "kinetic_energy": "O 95%", "motion": "bends WO₄ groups"}, {"frequency_cm-1": 318, "symmetry": "Au", "relative_intensity": null, "raman_active": false, "kinetic_energy": "O 97%", "motion": "bends WO₄ groups"}, {"frequency_cm-1": 319, "symmetry": "Ag", "relative_intensity": null, "raman_active": true, "kinetic_energy": "O 97%", "motion": "bends WO₄ groups"}, {"frequency_cm-1": 320, "symmetry": "B1g", "relative_intensity": null, "raman_active": true, "kinetic_energy": "O 90%", "motion": "bends WO₄ groups"}, {"frequency_cm-1": 322, "symmetry": "Ag", "relative_intensity": null, "raman_active": true, "kinetic_energy": "O 94%", "motion": "bends WO₄ groups"}, {"frequency_cm-1": 322, "symmetry": "B1g", "relative_intensity": null, "raman_active": true, "kinetic_energy": "O 90%", "motion": "bends WO₄ groups"}, {"frequency_cm-1": 323, "symmetry": "B1u (∥ c)", "relative_intensity": 0, "raman_active": false, "kinetic_energy": "O 89%", "motion": "bends WO₄ groups"}, {"frequency_cm-1": 324, "symmetry": "B2g", "relative_intensity": null, "raman_active": true, "kinetic_energy": "O 99%", "motion": "bends WO₄ groups"}, {"frequency_cm-1": 325, "symmetry": "Ag", "relative_intensity": null, "raman_active": true, "kinetic_energy": "O 89%", "motion": "bends WO₄ groups"}, {"frequency_cm-1": 326, "symmetry": "B2u (∥ b)", "relative_intensity": 0, "raman_active": false, "kinetic_energy": "O 93%", "motion": "bends WO₄ groups"}, {"frequency_cm-1": 328, "symmetry": "B2g", "relative_intensity": null, "raman_active": true, "kinetic_energy": "O 92%", "motion": "bends WO₄ groups"}, {"frequency_cm-1": 328, "symmetry": "B3u (∥ a)", "relative_intensity": 0, "raman_active": false, "kinetic_energy": "O 94%", "motion": "bends WO₄ groups"}, {"frequency_cm-1": 329, "symmetry": "Au", "relative_intensity": null, "raman_active": false, "kinetic_energy": "O 94%", "motion": "bends WO₄ groups"}, {"frequency_cm-1": 330, "symmetry": "B1g", "relative_intensity": null, "raman_active": true, "kinetic_energy": "O 94%", "motion": "bends WO₄ groups"}, {"frequency_cm-1": 330, "symmetry": "B3g", "relative_intensity": null, "raman_active": true, "kinetic_energy": "O 99%", "motion": "bends WO₄ groups"}, {"frequency_cm-1": 332, "symmetry": "B1u (∥ c)", "relative_intensity": 0, "raman_active": false, "kinetic_energy": "O 87%", "motion": "bends WO₄ groups"}, {"frequency_cm-1": 333, "symmetry": "B2u (∥ b)", "relative_intensity": 0, "raman_active": false, "kinetic_energy": "O 96%", "motion": "bends WO₄ groups"}, {"frequency_cm-1": 335, "symmetry": "B3g", "relative_intensity": null, "raman_active": true, "kinetic_energy": "O 89%", "motion": "bends WO₄ groups"}, {"frequency_cm-1": 336, "symmetry": "Ag", "relative_intensity": null, "raman_active": true, "kinetic_energy": "O 98%", "motion": "bends WO₄ groups"}, {"frequency_cm-1": 341, "symmetry": "Au", "relative_intensity": null, "raman_active": false, "kinetic_energy": "O 97%", "motion": "bends WO₄ groups"}, {"frequency_cm-1": 341, "symmetry": "B3u (∥ a)", "relative_intensity": 0, "raman_active": false, "kinetic_energy": "O 87%", "motion": "bends WO₄ groups"}, {"frequency_cm-1": 342, "symmetry": "B2g", "relative_intensity": null, "raman_active": true, "kinetic_energy": "O 98%", "motion": "bends WO₄ groups"}, {"frequency_cm-1": 346, "symmetry": "Ag", "relative_intensity": null, "raman_active": true, "kinetic_energy": "O 97%", "motion": "bends WO₄ groups"}, {"frequency_cm-1": 347, "symmetry": "B1g", "relative_intensity": null, "raman_active": true, "kinetic_energy": "O 92%", "motion": "bends WO₄ groups"}, {"frequency_cm-1": 348, "symmetry": "B3u (∥ a)", "relative_intensity": 2, "raman_active": false, "kinetic_energy": "O 85%", "motion": "bends WO₄ groups"}, {"frequency_cm-1": 349, "symmetry": "Au", "relative_intensity": null, "raman_active": false, "kinetic_energy": "O 89%", "motion": "bends WO₄ groups"}, {"frequency_cm-1": 351, "symmetry": "B2g", "relative_intensity": null, "raman_active": true, "kinetic_energy": "O 88%", "motion": "bends WO₄ groups"}, {"frequency_cm-1": 352, "symmetry": "B3g", "relative_intensity": null, "raman_active": true, "kinetic_energy": "O 87%", "motion": "bends WO₄ groups"}, {"frequency_cm-1": 352, "symmetry": "B1u (∥ c)", "relative_intensity": 0, "raman_active": false, "kinetic_energy": "O 88%", "motion": "bends WO₄ groups"}, {"frequency_cm-1": 353, "symmetry": "B2u (∥ b)", "relative_intensity": 0, "raman_active": false, "kinetic_energy": "O 92%", "motion": "bends WO₄ groups"}, {"frequency_cm-1": 824, "symmetry": "B1u (∥ c)", "relative_intensity": 65, "raman_active": false, "kinetic_energy": "O 88%", "motion": "stretches W–O antisymmetrically"}, {"frequency_cm-1": 826, "symmetry": "B1u (∥ c)", "relative_intensity": 25, "raman_active": false, "kinetic_energy": "O 88%", "motion": "stretches W–O antisymmetrically"}, {"frequency_cm-1": 826, "symmetry": "B3g", "relative_intensity": null, "raman_active": true, "kinetic_energy": "O 88%", "motion": "stretches W–O antisymmetrically"}, {"frequency_cm-1": 826, "symmetry": "B1g", "relative_intensity": null, "raman_active": true, "kinetic_energy": "O 88%", "motion": "stretches W–O antisymmetrically"}, {"frequency_cm-1": 826, "symmetry": "B2u (∥ b)", "relative_intensity": 100, "raman_active": false, "kinetic_energy": "O 88%", "motion": "stretches W–O antisymmetrically"}, {"frequency_cm-1": 827, "symmetry": "Ag", "relative_intensity": null, "raman_active": true, "kinetic_energy": "O 88%", "motion": "stretches W–O antisymmetrically"}, {"frequency_cm-1": 827, "symmetry": "B3u (∥ a)", "relative_intensity": 60, "raman_active": false, "kinetic_energy": "O 88%", "motion": "stretches W–O antisymmetrically"}, {"frequency_cm-1": 827, "symmetry": "Ag", "relative_intensity": null, "raman_active": true, "kinetic_energy": "O 88%", "motion": "stretches W–O antisymmetrically"}, {"frequency_cm-1": 828, "symmetry": "B3u (∥ a)", "relative_intensity": 34, "raman_active": false, "kinetic_energy": "O 88%", "motion": "stretches W–O antisymmetrically"}, {"frequency_cm-1": 829, "symmetry": "Au", "relative_intensity": null, "raman_active": false, "kinetic_energy": "O 88%", "motion": "stretches W–O antisymmetrically"}, {"frequency_cm-1": 829, "symmetry": "B3g", "relative_intensity": null, "raman_active": true, "kinetic_energy": "O 88%", "motion": "stretches W–O antisymmetrically"}, {"frequency_cm-1": 830, "symmetry": "B2g", "relative_intensity": null, "raman_active": true, "kinetic_energy": "O 88%", "motion": "stretches W–O antisymmetrically"}, {"frequency_cm-1": 830, "symmetry": "Au", "relative_intensity": null, "raman_active": false, "kinetic_energy": "O 88%", "motion": "stretches W–O antisymmetrically"}, {"frequency_cm-1": 830, "symmetry": "B1g", "relative_intensity": null, "raman_active": true, "kinetic_energy": "O 88%", "motion": "stretches W–O antisymmetrically"}, {"frequency_cm-1": 833, "symmetry": "B2u (∥ b)", "relative_intensity": 1, "raman_active": false, "kinetic_energy": "O 88%", "motion": "stretches W–O antisymmetrically"}, {"frequency_cm-1": 834, "symmetry": "B1u (∥ c)", "relative_intensity": 14, "raman_active": false, "kinetic_energy": "O 89%", "motion": "stretches W–O antisymmetrically"}, {"frequency_cm-1": 834, "symmetry": "B3g", "relative_intensity": null, "raman_active": true, "kinetic_energy": "O 88%", "motion": "stretches W–O antisymmetrically"}, {"frequency_cm-1": 834, "symmetry": "B3u (∥ a)", "relative_intensity": 2, "raman_active": false, "kinetic_energy": "O 89%", "motion": "stretches W–O antisymmetrically"}, {"frequency_cm-1": 834, "symmetry": "B1g", "relative_intensity": null, "raman_active": true, "kinetic_energy": "O 89%", "motion": "stretches W–O antisymmetrically"}, {"frequency_cm-1": 834, "symmetry": "Ag", "relative_intensity": null, "raman_active": true, "kinetic_energy": "O 89%", "motion": "stretches W–O antisymmetrically"}, {"frequency_cm-1": 834, "symmetry": "B2g", "relative_intensity": null, "raman_active": true, "kinetic_energy": "O 89%", "motion": "stretches W–O antisymmetrically"}, {"frequency_cm-1": 836, "symmetry": "B1u (∥ c)", "relative_intensity": 0, "raman_active": false, "kinetic_energy": "O 89%", "motion": "stretches W–O antisymmetrically"}, {"frequency_cm-1": 836, "symmetry": "B3g", "relative_intensity": null, "raman_active": true, "kinetic_energy": "O 89%", "motion": "stretches W–O antisymmetrically"}, {"frequency_cm-1": 837, "symmetry": "B2g", "relative_intensity": null, "raman_active": true, "kinetic_energy": "O 89%", "motion": "stretches W–O antisymmetrically"}, {"frequency_cm-1": 837, "symmetry": "B3u (∥ a)", "relative_intensity": 0, "raman_active": false, "kinetic_energy": "O 89%", "motion": "stretches W–O antisymmetrically"}, {"frequency_cm-1": 837, "symmetry": "Au", "relative_intensity": null, "raman_active": false, "kinetic_energy": "O 89%", "motion": "stretches W–O antisymmetrically"}, {"frequency_cm-1": 839, "symmetry": "B2u (∥ b)", "relative_intensity": 6, "raman_active": false, "kinetic_energy": "O 89%", "motion": "stretches W–O antisymmetrically"}, {"frequency_cm-1": 839, "symmetry": "Ag", "relative_intensity": null, "raman_active": true, "kinetic_energy": "O 89%", "motion": "stretches W–O antisymmetrically"}, {"frequency_cm-1": 839, "symmetry": "B1g", "relative_intensity": null, "raman_active": true, "kinetic_energy": "O 89%", "motion": "stretches W–O antisymmetrically"}, {"frequency_cm-1": 942, "symmetry": "B2g", "relative_intensity": null, "raman_active": true, "kinetic_energy": "O 91%", "motion": "stretches W–O antisymmetrically"}, {"frequency_cm-1": 963, "symmetry": "B3u (∥ a)", "relative_intensity": 3, "raman_active": false, "kinetic_energy": "O 92%", "motion": "stretches W–O antisymmetrically"}, {"frequency_cm-1": 963, "symmetry": "B3g", "relative_intensity": null, "raman_active": true, "kinetic_energy": "O 92%", "motion": "stretches W–O antisymmetrically"}, {"frequency_cm-1": 967, "symmetry": "Au", "relative_intensity": null, "raman_active": false, "kinetic_energy": "O 92%", "motion": "stretches W–O antisymmetrically"}, {"frequency_cm-1": 975, "symmetry": "B1g", "relative_intensity": null, "raman_active": true, "kinetic_energy": "O 92%", "motion": "stretches W–O antisymmetrically"}, {"frequency_cm-1": 976, "symmetry": "B2u (∥ b)", "relative_intensity": 0, "raman_active": false, "kinetic_energy": "O 92%", "motion": "stretches W–O antisymmetrically"}, {"frequency_cm-1": 982, "symmetry": "B1u (∥ c)", "relative_intensity": 0, "raman_active": false, "kinetic_energy": "O 91%", "motion": "stretches W–O antisymmetrically"}, {"frequency_cm-1": 997, "symmetry": "B1g", "relative_intensity": null, "raman_active": true, "kinetic_energy": "O 100%", "motion": "stretches W–O symmetrically"}, {"frequency_cm-1": 998, "symmetry": "B2u (∥ b)", "relative_intensity": 0, "raman_active": false, "kinetic_energy": "O 100%", "motion": "stretches W–O symmetrically"}, {"frequency_cm-1": 998, "symmetry": "B2g", "relative_intensity": null, "raman_active": true, "kinetic_energy": "O 100%", "motion": "stretches W–O symmetrically"}, {"frequency_cm-1": 998, "symmetry": "Au", "relative_intensity": null, "raman_active": false, "kinetic_energy": "O 100%", "motion": "stretches W–O symmetrically"}, {"frequency_cm-1": 998, "symmetry": "Ag", "relative_intensity": null, "raman_active": true, "kinetic_energy": "O 100%", "motion": "stretches W–O symmetrically"}, {"frequency_cm-1": 999, "symmetry": "B1u (∥ c)", "relative_intensity": 0, "raman_active": false, "kinetic_energy": "O 100%", "motion": "stretches W–O symmetrically"}, {"frequency_cm-1": 1000, "symmetry": "B3u (∥ a)", "relative_intensity": 0, "raman_active": false, "kinetic_energy": "O 100%", "motion": "stretches W–O symmetrically"}, {"frequency_cm-1": 1001, "symmetry": "B2u (∥ b)", "relative_intensity": 0, "raman_active": false, "kinetic_energy": "O 99%", "motion": "stretches W–O symmetrically"}, {"frequency_cm-1": 1005, "symmetry": "Au", "relative_intensity": null, "raman_active": false, "kinetic_energy": "O 99%", "motion": "stretches W–O symmetrically"}, {"frequency_cm-1": 1006, "symmetry": "B3g", "relative_intensity": null, "raman_active": true, "kinetic_energy": "O 99%", "motion": "stretches W–O symmetrically"}, {"frequency_cm-1": 1009, "symmetry": "B2g", "relative_intensity": null, "raman_active": true, "kinetic_energy": "O 100%", "motion": "stretches W–O symmetrically"}, {"frequency_cm-1": 1013, "symmetry": "Ag", "relative_intensity": null, "raman_active": true, "kinetic_energy": "O 100%", "motion": "stretches W–O symmetrically"}]}, "ground_state": {"method": "r²SCAN", "program": "dft", "energy_above_hull_meV_per_atom": 32, "magnetic_order": "antiferromagnetic", "kind_of_order_is_decided_in_this_method": false}, "notes_on_the_results": {"notes": ["The Born charges, as means over directions and each element's atoms, are 4.91 for Gd, 3.94 for W and −1.80 for O. A line's dipole needn't follow from the mean Born charges, since their principal values run from −4.52 to −0.60 for O.", "The remaining notes are on the crystal's structure and ground state.", "The crystal's relaxation began in space group P2_1/c with 68 atoms in the primitive cell, and ended within 0.03 Å of the higher symmetry of space group Pbcn.", "The crystal lies 32 meV per atom above another structure of this formula, one from the Materials Project in space group C2/c.", "The magnetic order is undecided, since the lowest states are too close to rank with confidence."]}, "run_times": {"this_property": ["r²SCAN finite-difference Γ-point phonons with their ground state (68 atoms, 8 k-points, spin-polarised): 3.0 h on 16 vCPUs (Intel Xeon).", "r²SCAN single point with Berry-phase polarisation, 103 runs (68 atoms, 18 k-points, spin-polarised): 67 s to 5.3 min each on 16 vCPUs, summing to 4.1 h.", "HSE06 single point (68 atoms, 2 k-points, spin-polarised): 2.4 min on 16 vCPUs (Intel Xeon).", "HSE06 DFPT permittivity and Born charges with their ground state (68 atoms, 2 k-points, further k-points of its own for the field's response, spin-polarised): 19 min on 32 vCPUs (Intel Xeon).", "Together these used 124 vCPU-hours."]}}